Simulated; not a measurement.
{"formula": "Sc3Ni4Si4", "space_group": "Immm", "property": "relaxed structure and formation energy", "method": {"name": "r²SCAN", "program": "dft", "known_error": "On alloys and other crystals with few anions or none in our tests, it missed measured formation enthalpies by 0.05 eV per atom and volumes by 1.5% on average."}, "notes": ["A learned potential took the relaxation's first steps, and DFT finished it. No distortion of lower symmetry was looked for, except any that an order of spins or orbitals brings, so the crystal may be unstable against one.", "The hull is built from a list of measured and predicted phases of these elements, in the same method. Most of those were relaxed by a learned potential and then loosely by DFT, which in a few left the potential's cell as it was.", "In our tests the cohesive energies of 22 transition metals missed by 0.4 eV per atom on average, and a compound carries its elements' errors in proportion.", "The states at the Fermi level are averaged over about 0.1 eV.", "A label such as Sc1 counts that element's sites, in the structure's order.", "The formation energy is relative to hcp Sc (ferromagnetic in r²SCAN, unlike the real metal; the moments lower it by about 40 meV per atom), ferromagnetic fcc Ni and diamond Si.", "Our list of phases has no other structure of this formula, so none was compared."], "structure": {"cell": {"a": 3.831, "b": 6.435, "c": 12.578}, "sites": [["Sc", "2a", 0, 0, 0], ["Sc", "4j", 0.5, 0, 0.3739], ["Ni", "8l", 0, 0.3036, 0.3229], ["Si", "4h", 0, 0.1894, 0.5], ["Si", "4i", 0, 0, 0.2198]], "relaxed_in": "r²SCAN", "before_relaxation": {"source": "a calculated one from the Materials Project", "space_group": "Immm", "cell": {"a": 3.858, "b": 6.48, "c": 12.691}, "sites": [["Sc", "2a", 0, 0, 0], ["Sc", "4j", 0.5, 0, 0.3733], ["Ni", "8l", 0, 0.3037, 0.325], ["Si", "4h", 0, 0.1878, 0.5], ["Si", "4i", 0, 0, 0.2197]]}}, "values": {"formation_energy_eV_per_atom": -0.863, "energy_above_hull_meV_per_atom": 0, "cohesive_energy_eV_per_atom": 5.35, "band_gap_eV": 0.0, "states_at_fermi_level_per_eV_per_atom": 0.43, "unenhanced_sommerfeld_coefficient_mJ_per_K2_per_mol_of_atoms": 1.01, "density_g_per_cm3": 5.16, "volume_Å3_per_atom": 14.09, "magnetic_order": "none", "dimensions_of_bonding": 3, "is_polar": false, "nearest_neighbours_Å": {"Ni–Si": 2.35, "Sc–Si": 2.72}, "neighbours": {"Sc1": "6 Si (2 at 2.76 and 4 at 2.77 Å), 8 Ni at 3.20 Å and 4 Sc at 3.59 Å", "Sc2": "6 Si (2 at 2.72 and 4 at 2.77 Å), 6 Ni (2 at 2.78 and 4 at 2.81 Å) and 3 Sc (1 at 3.17 and 2 at 3.59 Å) [2 more Si at 3.43 Å]", "Ni": "4 Si (2 at 2.35 and 2 at 2.36 Å), 3 Ni (1 at 2.53 and 2 at 2.74 Å) and 5 Sc (1 at 2.78, 2 at 2.81 and 2 at 3.20 Å)", "Si1": "2 Ni at 2.35 Å, 1 Si at 2.44 Å and 6 Sc at 2.77 Å", "Si2": "6 Ni (2 at 2.35 and 4 at 2.36 Å) and 3 Sc (2 at 2.72 and 1 at 2.76 Å)"}, "lowest_mixture_of_other_formulas": [{"formula": "ScNiSi", "space_group": "Pnma", "share_of_atoms": 0.545, "formation_energy_eV_per_atom": -0.909, "structure_is_from": "the Materials Project"}, {"formula": "ScNi2Si2", "space_group": "I4/mmm", "share_of_atoms": 0.455, "formation_energy_eV_per_atom": -0.806, "structure_is_from": "the Materials Project"}], "energy_above_that_mixture_meV_per_atom": -1}, "notes_on_the_results": {"notes": ["The relaxed crystal is itself among the listed phases, one from the Materials Project, and the Materials Project or the COD lists a sample in its space group.", "No lower state came from starting with parallel or opposed spins."]}, "run_times": {"relaxation_and_ground_state": ["r²SCAN single point, 8 runs (11 atoms): from 7 s (192 k-points, light settings) to 56 s (192 k-points, spin-polarised, light settings) on 4 vCPUs (AMD EPYC), summing to 4.1 min.", "r²SCAN single point, 3 runs (spin-polarised, light settings): from 17 s to 30 s (both of those: 22 atoms, 96 k-points) on 16 vCPUs (AMD EPYC), summing to 67 s.", "r²SCAN relaxation (11 atoms, 240 k-points, 5 steps): 18 s on 16 vCPUs (AMD EPYC).", "r²SCAN single point with band energies (11 atoms, 288 k-points, bands at 233 k-points): 11 s on 16 vCPUs (AMD EPYC).", "Together these used 42 vCPU-minutes."]}}